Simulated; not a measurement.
{"formula": "Hf4CoAu", "space_group": "P4/mmm", "property": "relaxed structure and formation energy", "method": {"name": "r²SCAN", "program": "our DFT code", "known_error": "On magnetic metals in our tests, it missed measured formation enthalpies by 0.08 eV per atom and volumes by 2% on average. Its competing phases and elements may have used any of our builds. Put on one zero, their energies agreed within 0.13 meV per atom in nine of ten, but about one magnetic run in fifty ended in another state."}, "notes": ["A learned potential took the relaxation's first steps, and DFT finished it. No distortion of lower symmetry was looked for, except any that an order of spins or orbitals brings, so the crystal may be unstable against one.", "The values with spin–orbit coupling rest on a further run, with no atom moved and the spins started along c. All the others leave it out. In our tests on six compounds, our DFT code and VASP differed by 0.01 eV per atom on average in the coupling's effect on the formation energy.", "The hull is built from a list of measured and predicted phases of these elements, in the same method. Most of those were relaxed by a learned potential and then loosely by DFT, which in a few left the potential's cell as it was.", "In our tests the cohesive energies of 22 transition metals missed by 0.4 eV per atom on average, and a compound carries its elements' errors in proportion.", "The states at the Fermi level are averaged over about 0.1 eV.", "A label such as Hf1 counts that element's sites, in the structure's order.", "The formation energy is relative to hcp Hf, ferromagnetic fcc Co (lower in r²SCAN than its usual form) and fcc Au.", "Our list of phases has no other structure of this formula, so none was compared.", "r²SCAN puts the magnetic metals Cr, Fe and Co too low in energy beside many of their compounds, so one that has been made can seem unstable, most of all where that element is among its competing phases. In our tests, the formation energies of CoSb, Co₂P, Zr₂Co, HfCo₂, FeGe, FeSi and Cr₃Si lay about 0.1 to 0.2 eV per atom above measured ones, but those of Pt's alloys with Cr or Fe (CrPt₃, FePt, FePt₃ and Fe₃Pt) lay about as far below.", "r²SCAN can give a metal moments that are too large, or that the real one lacks, and can choose the wrong order."], "caution": "Some of these results are doubtful; see the notes after them.", "values": {"formation_energy_eV_per_atom": -0.344, "energy_above_hull_meV_per_atom": 24, "cohesive_energy_eV_per_atom": 5.94, "band_gap_eV": 0.0, "states_at_fermi_level_per_eV_per_atom": 0.65, "unenhanced_sommerfeld_coefficient_mJ_per_K2_per_mol_of_atoms": 1.53, "density_g_per_cm3": 14.1, "volume_Å3_per_atom": 19.04, "magnetic_order": "antiferromagnetic", "kind_of_order_is_decided_in_this_method": false, "net_moment_μB_per_formula_unit": 0.0, "formation_energy_with_spin_orbit_eV_per_atom": -0.355, "band_gap_with_spin_orbit_eV": 0.0, "states_at_fermi_level_with_spin_orbit_per_eV_per_atom": 0.68, "dimensions_of_bonding": 3, "is_polar": false, "nearest_neighbours_Å": {"Hf–Co": 2.76, "Hf–Au": 2.97}, "neighbours": {"Hf1": "4 Au at 2.97 Å and 8 Hf (4 at 3.07 and 4 at 3.19 Å) [cuboctahedron]", "Hf2": "4 Co at 2.76 Å and 9 Hf (4 at 3.07 and 5 at 3.19 Å)", "Co": "8 Hf at 2.76 Å and 4 Co at 3.19 Å", "Au": "8 Hf at 2.97 Å and 4 Au at 3.19 Å [cuboctahedron]"}, "lowest_mixture_of_other_formulas": [{"formula": "Hf2Au", "space_group": "I4/mmm", "share_of_atoms": 0.5, "formation_energy_eV_per_atom": -0.461, "structure_is_from": "the Materials Project"}, {"formula": "HfCo", "space_group": "Pm-3m", "share_of_atoms": 0.333, "formation_energy_eV_per_atom": -0.412, "structure_is_from": "the Materials Project"}, {"formula": "Hf", "share_of_atoms": 0.167}], "energy_above_that_mixture_meV_per_atom": 24}, "structure": {"cell": {"a": 3.19, "c": 11.225}, "sites": [["Hf", "2g", 0, 0, 0.3281], ["Hf", "2h", 0.5, 0.5, 0.1422], ["Co", "1a", 0, 0, 0], ["Au", "1d", 0.5, 0.5, 0.5]], "relaxed_in": "r²SCAN", "before_relaxation": {"source": "a guess, made by putting other elements into a structure that a learned potential had relaxed, and scaling its cell", "space_group": "P4/mmm", "cell": {"a": 3.176, "c": 11.314}, "sites": [["Hf", "2g", 0, 0, 0.3221], ["Hf", "2h", 0.5, 0.5, 0.1396], ["Co", "1a", 0, 0, 0], ["Au", "1d", 0.5, 0.5, 0.5]]}}, "notes_on_the_results": {"notes": ["The magnetic order is undecided, since the lowest states are too close to rank with confidence."]}, "run_times": {"relaxation_and_ground_state": ["The learned potential PET-OMat, first guess at the structure, which DFT may not use (6 atoms): 8 s on 4 vCPUs (AMD EPYC).", "Our DFT code, r²SCAN single point, 12 runs: from 11 s (6 atoms, 72 k-points, spin-polarised) to 72 s (6 atoms, 968 k-points, spin-polarised) on 4 vCPUs (AMD EPYC), summing to 5.5 min.", "Our DFT code, r²SCAN single point, 6 runs (spin-polarised): from 17 s (12 atoms, 200 k-points, light settings) to 94 s (24 atoms, 144 k-points, light settings) on 16 vCPUs (AMD EPYC), summing to 4.8 min.", "Our DFT code, r²SCAN relaxation, 3 runs (spin-polarised): from 14 s (6 atoms, 324 k-points, 6 steps) to 73 s (12 atoms, 484 k-points, 4 steps) on 16 vCPUs (AMD EPYC), summing to 1.7 min.", "Our DFT code, r²SCAN single point with band energies (12 atoms, 484 k-points, bands at 120 k-points, spin-polarised): 58 s on 16 vCPUs (AMD EPYC).", "Our DFT code, r²SCAN single point with density of states (12 atoms, 98 k-points, 784-point k-mesh for the density of states, spin-polarised): 24 s on 16 vCPUs (AMD EPYC).", "Our DFT code, r²SCAN+SOC single point with density of states (12 atoms, 98 k-points, 784-point k-mesh for the density of states): 90 s on 16 vCPUs (AMD EPYC).", "Together these used 2.9 vCPU-hours."]}}